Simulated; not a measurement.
{"formula": "Mg4Ta2O9", "space_group": "P-3c1", "property": "relaxed structure and ground state", "method": {"name": "rVV10", "program": "VASP 6.6.1", "in_general": "The crystal is relaxed with density functional theory in VASP, a plane-wave PAW code, using rVV10, a nonlocal van der Waals functional, with spin. DFT starts from a learned potential's guess (PET-MAD or PET-OMat) where that lies near the starting structure, and from the starting structure too where the guess goes far. A few collinear magnetic orders are tried wherever a moment survives, and the relaxation keeps the starting symmetry unless such an order lowers it. All this is at 0 K, for perfectly ordered crystals, without zero-point energy, spin–orbit coupling or a Hubbard U. VASP gives the energies, forces and stresses, and our own optimiser moves the atoms and the cell, with the stress corrected for the finite cutoff."}, "values": {"volume_Å3_per_atom": 11.13, "density_g_per_cm3": 6.0, "formation_energy_eV_per_atom": -3.04, "band_gap_eV": 4.13, "least_direct_gap_eV": 4.14, "magnetic_order": "none"}, "structure": {"cell": {"a": 5.211, "c": 14.195}, "sites": [["Mg", "4d", "1/3", "2/3", 0.0165], ["Mg", "4d", "1/3", "2/3", 0.3085], ["Ta", "4c", 0, 0, 0.1422], ["O", "6f", 0.2899, 0, 0.25], ["O", "12g", 0.0282, 0.3473, 0.9157]], "relaxed_in": "rVV10", "starting_structure": "a measured one from the Crystallography Open Database", "before_relaxation": {"space_group": "P-3c1", "cell": {"a": 5.165, "c": 14.046}, "sites": [["Mg", "4d", "1/3", "2/3", 0.0164], ["Mg", "4d", "1/3", "2/3", 0.3085], ["Ta", "4c", 0, 0, 0.1426], ["O", "6f", 0.29, 0, 0.25], ["O", "12g", 0.033, 0.351, 0.914]]}}, "measured": ["Measured at an unlisted temperature: a = 5.165 Å and c = 14.046 Å (Halle and Müller-Buschbaum, Zeitschrift für anorganische und allgemeine Chemie, 1988; COD 2002422). The relaxed volume is 2.9% larger. In the measured cell, the relaxed fractional coordinates put every atom within 0.04 Å of its measured place."], "notes_on_the_results": {"notes": ["Relaxed Mg₄Ta₂O₉: space group P-3c1, 30 atoms in the primitive cell, 11.13 Å³ per atom, 6.00 g/cm³", "Neighbours: Mg1 has 6 O (3 at 2.08 and 3 at 2.17 Å) [MgO₆ octahedron, angles 81 to 100°]. Mg2 has 6 O (3 at 2.04 and 3 at 2.23 Å) [MgO₆ octahedron, angles 79 to 105°]. Ta has 6 O (3 at 1.93 and 3 at 2.15 Å) [TaO₆ octahedron, uneven bonds, angles 75 to 103°]. O1 has 2 Mg at 2.04 Å and 2 Ta at 2.15 Å. O2 has 1 Ta at 1.93 Å and 3 Mg (1 at 2.08, 1 at 2.17 and 1 at 2.23 Å). The shortest Mg–Mg distance is 2.95 Å, Ta–Ta 3.06 Å and Mg–Ta 3.09 Å.", "Formation energy: −3.040 eV per atom, from hcp Mg (space group P6_3/mmc), bcc Ta (space group Im-3m) and O₂ molecules.", "Magnetism: no moments survive from a start with parallel spins.", "Band gap (rVV10): 4.13 eV, indirect, from K to Γ. The least direct gap is 4.14 eV, at Γ."]}, "run_times": {"this_calculation": ["VASP, rVV10 single point, 2 runs (30 atoms): 4.7 min (36 k-points, spin-polarised, light settings) and 7.6 min (72 k-points) on 32 vCPUs (AMD EPYC).", "The learned potential PET-OMat, finite-difference Hessian to precondition DFT's relaxation (30 atoms): 14 s on 4 vCPUs (AMD EPYC).", "VASP, rVV10 relaxation (30 atoms, 36 k-points, 3 steps): 9.2 min on 32 vCPUs (AMD EPYC).", "VASP, rVV10 single point with band energies (30 atoms, 36 k-points, bands at 65 k-points): 4.8 min on 32 vCPUs (AMD EPYC).", "Together these used 14 vCPU-hours."]}}